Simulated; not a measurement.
{"formula": "IrSbSe", "space_group": "P2_13", "property": "point defect", "of": {"defect": "Br on Se's site"}, "method": {"name": "r²SCAN supercell at one k-point, searched from several starting structures in PBEsol, corrected for its size, and set against HSE06's band edges", "program": "VASP 6.6.1, with our DFT code for the band edges and the permittivity, and pydefect 0.10.1 for the correction", "known_error": "Twenty donors' levels were 0.15 eV from measured ones on average, but the seven deeper than 0.1 eV were 0.4 off and the worst 1.4; formation energies were 0.5 eV off for Schottky and Frenkel pairs, nearly all in halides, and a like calculation of neutral oxygen vacancies was 0.8 eV off."}, "notes": ["Charges from +1 to −1 were calculated, in a supercell of 48 atoms whose images lie 10.8 Å apart. There, at one mean-value k-point, away from Γ, VASP relaxed eight defect structures with PBEsol, and then, with r²SCAN, the best at each charge that the defect held. A relaxation stops, often at its first step in the second functional, once it is predicted to gain under 4 meV more in the first or 8 meV in the second, and that gain is counted. One that runs out of steps may have up to 50 meV left. The size correction (after Kumagai and Oba) uses a static permittivity of 20.", "Br₂ is taken as no richer than at 1000 K and 1 bar, and all else is at 0 K.", "Only the nearest neighbours are listed, so longer bonds may be left out.", "The remaining notes are on the crystal's structure and ground state.", "The gap in r²SCAN is typically 20 to 30% too narrow, by our tests."], "caution": "Some of these results are doubtful; see the notes after them.", "structure": {"cell": {"a": 6.229}, "sites": [["Ir", "4a", 0.254, 0.254, 0.254], ["Sb", "4a", 0.626, 0.626, 0.626], ["Se", "4a", 0.8703, 0.8703, 0.8703]], "relaxed_in": "r²SCAN", "starting_structure": "a calculated one from the Materials Project"}, "values": {"host_band_gap_eV": 1.91, "stable_charges": [1, 0], "further_charges_may_be_stable": true, "transition_levels": [{"charges": "+1/0", "above_valence_band_eV": 1.87, "below_conduction_band_eV": 0.04, "kind": "shallow donor"}], "formation_energy_with_fermi_level_at_valence_band_top_eV": {"+1": 0.38, "0": 2.24}, "formation_energy_with_fermi_level_in_mid_gap_eV": 1.33, "growth_for_these_energies": {"favours_the_defect": "most", "chemical_potentials_from_elements_at_0_K_eV": {"Br": -1.08, "Se": -0.98}, "in_equilibrium_with": ["Br₂ gas at 1000 K and 1 bar", "elemental Ir", "solid IrSb₂ from the Materials Project"]}}, "ground_state": {"method": "r²SCAN", "program": "our DFT code", "energy_above_hull_meV_per_atom": 0, "magnetic_order": "none"}, "notes_on_the_results": {"notes": ["Aligned by the mean electrostatic potential, HSE06's valence-band top lies 0.27 eV below r²SCAN's, and its conduction-band bottom 0.17 eV above r²SCAN's, whose gap is 1.47 eV with the supercell's settings. These values leave out spin–orbit coupling, which narrows the ground state's gap by 0.07 eV. Unless it is said below, a deep level stays put while those edges move, so its depth changes by that edge's shift.", "The level (+1/0) is shallow: no deeper state of its electron was found by a search that began in PBEsol, and a hydrogen-like model with a calculated band mass of 1.2 free-electron masses binds it by roughly 0.04 eV.", "At a charge of +1, it has 3 Ir at 2.62 Å and 1 Sb at 2.77 Å, where Se had 3 Ir at 2.57 Å and 1 Sb at 2.64 Å.", "This method can miss carriers that trap themselves on low-spin Co in its oxides, so it may miss one on Ir here, and a shallow level may in truth be deep. At a charge of −1 the extra electrons spread widely from each of the search's usual starting structures that settled in PBEsol, whose conduction band lies too low. A DX centre isn't ruled out.", "These further numbers aren't settled. A state at a charge of −1 isn't counted, since a carrier is too loosely held for this method to be trusted on its energy. If it is counted, then by r²SCAN's own states, at +1 and −1, (+1/−1) lies 0.06 eV below the conduction-band bottom. A carrier in a wide orbital is counted from its band edge there, and moves with it from r²SCAN to HSE06. The energy of so spread an electron depends on the cell. At its one k-point, the perfect crystal's lowest empty level lies 0.07 eV above the conduction-band bottom.", "Another form of this crystal is 2 meV per atom lower, so this one may be unstable to a distortion that this supercell can't hold."]}, "run_times": {"this_property": ["Our DFT code, r²SCAN single point (12 atoms, 54 k-points): 10 s on 4 vCPUs (AMD EPYC).", "Our DFT code, HSE06 single point with band energies (12 atoms, 54 k-points, bands at 4 k-points): 95 s on 16 vCPUs (AMD EPYC).", "Our DFT code, r²SCAN single point with band energies (12 atoms, 5×5×5 k-mesh, bands at 4 k-points): 13 s on 4 vCPUs (AMD EPYC).", "Our DFT code, r²SCAN DFPT Γ-point phonons, permittivity and Born charges with their ground state (12 atoms, 54 k-points, further k-points of its own for the field's response): 41 s on 16 vCPUs (AMD EPYC).", "pydefect, finite-size charge corrections, 8 runs: 2 to 3 s each on 4 vCPUs, summing to 17 s.", "Its runs, timed or not, include those on the perfect crystal, and any on an element, but not those behind its hull of competing phases."]}}